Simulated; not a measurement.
{"formula": "AgGaO2", "space_group": "R-3m", "property": "relaxed structure and ground state", "method": {"name": "rev-vdW-DF2", "program": "VASP 6.6.1", "in_general": "The crystal is relaxed with density functional theory in VASP, a plane-wave PAW code, using rev-vdW-DF2, a nonlocal van der Waals functional, with spin. DFT starts from a learned potential's guess (PET-MAD or PET-OMat) where that lies near the starting structure, and from the starting structure too where the guess goes far. A few collinear magnetic orders are tried wherever a moment survives, and the relaxation keeps the starting symmetry unless such an order lowers it. All this is at 0 K, for perfectly ordered crystals, without zero-point energy, spin–orbit coupling or a Hubbard U. VASP gives the energies, forces and stresses, and our own optimiser moves the atoms and the cell, with the stress corrected for the finite cutoff."}, "values": {"volume_Å3_per_atom": 12.23, "density_g_per_cm3": 7.11, "formation_energy_eV_per_atom": -1.339, "band_gap_eV": 0.62, "least_direct_gap_eV": 1.75, "magnetic_order": "none"}, "structure": {"cell": {"a": 3.012, "c": 18.69}, "sites": [["Ag", "3a", 0, 0, 0], ["Ga", "3b", 0, 0, 0.5], ["O", "6c", 0, 0, 0.1125]], "relaxed_in": "rev-vdW-DF2", "starting_structure": "a calculated one from the Open Quantum Materials Database", "before_relaxation": {"space_group": "R-3m", "cell": {"a": 2.991, "c": 18.741}, "sites": [["Ag", "3a", 0, 0, 0], ["Ga", "3b", 0, 0, 0.5], ["O", "6c", 0, 0, 0.1125]]}}, "notes_on_the_results": {"notes": ["Relaxed AgGaO₂: space group R-3m, 4 atoms in the primitive cell, 12.23 Å³ per atom, 7.11 g/cm³", "Neighbours: Ag has 2 O at 2.10 Å (180° apart) and 6 Ag at 3.01 Å. Ga has 6 O at 2.01 Å [GaO₆ octahedron, angles 83 to 97°]. O has 3 Ga at 2.01 Å and 1 Ag at 2.10 Å. The shortest Ga–Ga distance is 3.01 Å and Ag–Ga 3.57 Å.", "Formation energy: −1.339 eV per atom, from fcc Ag (space group Fm-3m), α-Ga (space group Cmce) and O₂ molecules.", "Magnetism: no moments. No lower state came from starting with parallel or opposed spins.", "Band gap (rev-vdW-DF2): 0.62 eV, indirect, from the zone-boundary point k = (0, 0.5, 1) to Γ. The least direct gap is 1.75 eV, at Γ. Here k is in the reciprocal axes of the conventional cell."]}, "run_times": {"this_calculation": ["VASP, rev-vdW-DF2 single point, 4 runs: from 15 s (4 atoms, 256 k-points, light settings) to 51 s (8 atoms, 128 k-points, spin-polarised, light settings) on 16 vCPUs (AMD EPYC), summing to 1.9 min.", "The learned potential PET-OMat, finite-difference Hessian to precondition DFT's relaxation (4 atoms): 12 s on 4 vCPUs (AMD EPYC).", "VASP, rev-vdW-DF2 relaxation (4 atoms, 256 k-points, 3 steps): 67 s on 16 vCPUs (AMD EPYC).", "VASP, rev-vdW-DF2 single point with band energies (4 atoms, 400 k-points, bands at 277 k-points): 56 s on 16 vCPUs (AMD EPYC).", "Together these used 64 vCPU-minutes."]}}